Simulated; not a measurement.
{"formula": "Ca2ZrO4", "space_group": "Pbam", "property": "large polarons", "method": {"name": "r²SCAN, by Fröhlich's model and Feynman's solution of it, from the band masses, the Born charges and the vibrations at Γ", "program": "dft", "known_error": "In our tests on six simple semiconductors and halides, the electrons' coupling lay within 20% of the value that follows from measurements in five (listed by Devreese, arXiv:cond-mat/0004497) and was half of it in CuCl (whose measured phonon we took from memory), and holes, edges of d or f bands and compounds of Pb, Bi or Po weren't tested."}, "notes": ["Masses are in electron masses, at the polar phonons' energy from each band edge, and α is the Fröhlich coupling. The model leaves out short-range forces, which can trap a carrier whatever its α.", "Here k is in the reciprocal vectors of the cell that is given.", "The remaining notes are on the crystal's structure and ground state.", "The gap in r²SCAN is typically 20 to 30% too narrow, by our tests."], "caution": "The crystal's structure or ground state is in some doubt; see the notes after the results.", "structure": {"cell": {"a": 5.716, "b": 9.854, "c": 3.289}, "sites": [["Ca", "4g", 0.0667, 0.3197, 0], ["Zr", "2b", 0, 0, 0.5], ["O", "4g", 0.2293, 0.0439, 0], ["O", "4h", 0.1389, 0.8055, 0.5]], "relaxed_in": "r²SCAN", "starting_structure": "a calculated one from the Open Quantum Materials Database"}, "values": {"electron_frohlich_coupling": 3.0, "electron_polaron_binding_meV": 223, "electron_polaron_mass_m_e": 2.1, "hole_frohlich_coupling": 5.95, "hole_polaron_binding_meV": null, "hole_polaron_mass_m_e": null, "mean_longitudinal_polar_phonon_meV": 71}, "ground_state": {"method": "r²SCAN", "program": "dft", "energy_above_hull_meV_per_atom": 0, "magnetic_order": "none"}, "notes_on_the_results": {"notes": ["ε∞ is 3.83 and ε₀ is 18.6, and 1/ε∞ − 1/ε₀, as a mean over directions, is 0.206. The longitudinal polar modes that screen most lie between 58 and 81 meV.", "Electrons, at Γ: the conductivity mass is 1.1, and α uses ⟨√m⟩² = 1.1. Summed over the polar modes, α is 3.00, and with a mean phonon of 71 meV the length √(ħ/2mω) is 7.0 Å. The polaron is bound by 223 meV, and its mass is 2.1. With the band's anisotropy, the coupling adds to the polaron's mass, to first order, as α = 3.33 would in a round band. By direction and band, the masses run from about 0.60 to 2.3 or more, so one mass stands for them only roughly.", "Holes, at Γ: the conductivity mass is 3.9, and α uses ⟨√m⟩² = 4.3. Summed over the polar modes, α is 5.95, and with a mean phonon of 71 meV the length √(ħ/2mω) is 3.5 Å. The polaron is bound by 475 meV, and its mass is 45. With the band's anisotropy, the coupling adds to the polaron's mass, to first order, as α = 7.89 would in a round band. By direction and band, the masses run from about 1.1 to 16 or more, so one mass stands for them only roughly. The polaron's binding and mass count as no value, since so strongly coupled a carrier may well trap itself and hop, which a large polaron's model doesn't describe. The conductivity mass and the polaron's mass are unsure, since they depend on how the band is interpolated and averaged between the calculated directions. Another valley at the zone-boundary point k = (0, 0, 0.5), 0.10 eV further from the gap, is left out.", "Each band within 0.12 eV of an edge is calculated out to 0.4 Å⁻¹ from it, and interpolated smoothly between the calculated directions. The conductivity mass is from the carriers' mean squared speed in those bands, by Boltzmann's weights. Their kT is set to two fifths of the phonons' energy, so that a parabolic band's current would be carried at that energy.", "For the coupling and the range of masses, a band is taken as a parabola in each direction, which understates α and the polaron's mass where it flattens further out. Where it doesn't reach the phonons' energy, the parabola is fitted where it comes nearest to that, and is rough. In the coupling, a split-off band counts by its Boltzmann factor at 300 K, or is left out if it's over 0.04 eV away and flat in some direction. A polaron's mass is the conductivity mass times the factor that Feynman's whole solution gives for the ellipsoid that best fits its band.", "The remaining notes are on the crystal's structure and ground state.", "Learned potentials relaxed some other structures of this formula and put them higher, and DFT didn't calculate them, so one may still be lower."]}, "run_times": {"this_property": ["r²SCAN DFPT Γ-point phonons, permittivity and Born charges with their ground state (14 atoms, 60 k-points): 2.1 min on 16 vCPUs (AMD EPYC).", "r²SCAN single point with band energies, 4 runs (14 atoms, 60 k-points): from 7 s to 11 s (both of those: bands at 11 k-points) on 4 vCPUs, summing to 37 s.", "Together these used 37 vCPU-minutes."]}}